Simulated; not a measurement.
{"formula": "MnPaNpO6", "space_group": "C2/c", "property": "relaxed structure and formation energy", "method": {"name": "r²SCAN+U (U = 1.7 eV on Mn)", "program": "dft", "known_error": "On oxides and halides with a U in our tests, it missed measured formation enthalpies by 0.03 eV per atom and volumes by 1% on average."}, "notes": ["A learned potential took the relaxation's first steps, and DFT finished it. No distortion of lower symmetry was looked for, except any that an order of spins or orbitals brings, so the crystal may be unstable against one.", "The values with spin–orbit coupling rest on a further run, with no atom moved and the spins started along c. All the others leave it out. With Pa to Cm we haven't tested the coupling's effect on the formation energy against measurement, and it can differ much between functionals and between programs.", "The hull is built from a list of measured and predicted phases of these elements, in the same method. Most of those were relaxed by a learned potential and then loosely by DFT, which in a few left the potential's cell as it was.", "The energies of the metals with a U, and of O₂, F₂ and Cl₂, each have a shift that is fitted to measured formation enthalpies.", "A label such as O1 counts that element's sites, in the structure's order.", "Our list of phases has no other structure of this formula, so none was compared.", "Few compounds of Pa have been made, so a missing competing phase is likelier than usual.", "A partly filled 5f shell has several states in r²SCAN, and a calculation can end in one that is up to 0.1 eV per atom above the lowest, with another gap and another ranking of the magnetic orders. An order of the 5f electrons can distort a crystal far more here than it really does: in our tests it strained a cubic one by 3.5%.", "The moments on neptunium are the spins alone, without the orbital moment, which opposes the spin and is usually as large or larger. The real moments on neptunium, and their order, may be quite different, or they may vanish.", "Protactinium and neptunium have no stable isotopes, so this crystal is radioactive.", "r²SCAN+U can choose the wrong magnetic order, or give one to a crystal that really has none."], "caution": "Some of these results are doubtful; see the notes after them.", "structure": {"cell": {"a": 6.168, "b": 9.655, "c": 8.864, "beta": 94.89}, "sites": [["Mn", "4a", 0, 0, 0], ["Pa", "4e", 0, 0.3225, 0.25], ["Np", "4e", 0, 0.6702, 0.25], ["O", "8f", 0.1242, 0.4964, 0.6376], ["O", "8f", 0.156, 0.1657, 0.1293], ["O", "8f", 0.159, 0.1732, 0.6351]], "relaxed_in": "r²SCAN+U (U = 1.7 eV on Mn)", "before_relaxation": {"source": "a calculated one from the Alexandria database", "space_group": "P-31c", "cell": {"a": 5.853, "c": 8.911}, "sites": [["Mn", "2b", 0, 0, 0], ["Pa", "2c", "1/3", "2/3", 0.25], ["Np", "2d", "2/3", "1/3", 0.25], ["O", "12i", 0.0058, 0.3489, 0.634]]}}, "values": {"formation_energy_eV_per_atom": -3.125, "energy_above_hull_meV_per_atom": 237, "band_gap_eV": 1.04, "gap_is_direct": true, "least_direct_gap_eV": 1.04, "density_g_per_cm3": 7.82, "volume_Å3_per_atom": 14.61, "magnetic_order": "ferromagnetic", "kind_of_order_is_decided_in_this_method": false, "net_moment_μB_per_formula_unit": 7.0, "formation_energy_with_spin_orbit_eV_per_atom": -3.155, "band_gap_with_spin_orbit_eV": 1.02, "dimensions_of_bonding": 3, "is_polar": false, "nearest_neighbours_Å": {"Np–O": 2.07, "Pa–O": 2.13, "Mn–O": 2.15}, "neighbours": {"Mn": "6 O (2 at 2.15, 2 at 2.23 and 2 at 2.71 Å) [MnO₆ octahedron, uneven bonds, angles 83 to 97°]", "Pa": "6 O (2 at 2.13, 2 at 2.18 and 2 at 2.26 Å) [PaO₆ octahedron, angles 74 to 103°]", "Np": "6 O (2 at 2.07, 2 at 2.11 and 2 at 2.29 Å) [NpO₆ octahedron, uneven bonds, angles 78 to 104°]", "O1": "1 Np at 2.07 Å, 1 Pa at 2.18 Å and 1 Mn at 2.71 Å", "O2": "1 Pa at 2.13 Å, 1 Mn at 2.15 Å and 1 Np at 2.29 Å", "O3": "1 Np at 2.11 Å, 1 Mn at 2.23 Å and 1 Pa at 2.26 Å"}, "shortest_distances_of_other_pairs_Å": {"Pa–Np": 3.36, "Mn–Pa": 3.82, "Mn–Np": 3.88}, "lowest_mixture_of_other_formulas": [{"formula": "MnPaO4", "space_group": "P2/c", "share_of_atoms": 0.667, "formation_energy_eV_per_atom": -3.149, "structure_is_by_analogy": true}, {"formula": "NpO2", "space_group": "Fm-3m", "share_of_atoms": 0.333, "formation_energy_eV_per_atom": -3.787, "structure_is_from": "the Materials Project"}], "energy_above_that_mixture_meV_per_atom": 237}, "notes_on_the_results": {"notes": ["Opposed spins lay about as low or lower in the rougher runs, and that order may not have been relaxed in the structure by which parallel spins then gained, so the kind of order isn't decided.", "The crystal's relaxation began in space group P-31c with 18 atoms in the primitive cell, and didn't keep that symmetry.", "Through its 6 O, Mn shares corners with 6 Pa and 6 Np. Through its 6 O, Pa shares edges with 3 Np, and corners with 6 Mn. Through its 6 O, Np shares edges with 3 Pa, and corners with 6 Mn.", "The formation energy is relative to Mn's fitted energy, tetragonal Pa, α-Np and O₂'s fitted energy.", "Occupations of the d shells' natural orbitals, out of 1 for each spin, with U = 1.7 eV on Mn: Mn, majority 1.00 × 3, 0.98, 0.97 and minority 0.10, 0.04, 0.03, 0.02 × 2.", "The band gap is direct, at a point near k = (0, 0.33, 0). Both edges of the gap belong to the majority spin. r²SCAN puts the filled 5f levels of neptunium too high and the empty ones too low, so the real gap may be much wider than r²SCAN's, as it was by 1.5 to 2 eV in our tests of three dioxides. Here k is in the reciprocal axes of the conventional cell.", "Spin–orbit coupling changes the gap by at most a third, and on average narrows the direct gaps by under a third of the least one, so the bands are taken not to be inverted by it."]}, "run_times": {"relaxation_and_ground_state": ["The learned potential PET-OMat, first guess at the structure, which DFT may not use (18 atoms): 7 s on 4 vCPUs (AMD EPYC).", "r²SCAN+U single point, 6 runs (18 atoms, 48 k-points, spin-polarised): from 44 s to 75 s (both of those: light settings) on 4 vCPUs (Intel Xeon), summing to 6.0 min.", "r²SCAN+U single point, 23 runs (spin-polarised): from 25 s (18 atoms, 48 k-points, light settings) to 5.2 min (36 atoms, 72 k-points) on 16 vCPUs, summing to 36 min.", "r²SCAN+U relaxation, 3 runs (spin-polarised): from 69 s (18 atoms, 81 k-points, 6 steps) to 12 min (36 atoms, 24 k-points, 20 steps) on 16 vCPUs, summing to 15 min.", "r²SCAN+U single point with band energies, 3 runs (18 atoms, spin-polarised): from 33 s (144 k-points, bands at 12 k-points) to 2.1 min (144 k-points, bands at 88 k-points) on 16 vCPUs, summing to 3.5 min.", "r²SCAN+U+SOC single point with band energies, 2 runs (18 atoms, 24 k-points): 72 s (bands at 19 k-points) and 7.4 min (with a search for the band edges over many further k-points) on 16 vCPUs.", "Together these used 17 vCPU-hours."]}}